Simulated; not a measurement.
{"formula": "La2IrPd", "space_group": "Amm2", "property": "Bader charges", "method": {"name": "r²SCAN, with Bader's analysis of the density", "program": "our DFT code", "known_error": "In our tests on over 100 crystals, our DFT code's and VASP's mean charges of an element differed by 0.01 e in the median, and by about 0.3 e at most, in perchlorates, where our DFT code's match a calculation with all the electrons."}, "notes": ["A Bader charge is not an oxidation state: in a salt it's usually smaller, and in an alloy it also counts how the atoms share the space.", "Our own script averages the atoms' charges, and gives any maximum of the density on a bond between two like atoms of a non-metal or metalloid to those atoms.", "Electrons between the atoms, as in an electride, count as an atom's unless the density has a maximum there.", "The values leave out spin–orbit coupling."], "caution": "The crystal's structure or ground state is in some doubt; see the notes after the results.", "structure": {"cell": {"a": 4.445, "b": 3.998, "c": 11.072}, "sites": [["La", "2a", 0, 0, 0], ["La", "2b", 0.5, 0, 0.2742], ["Ir", "2a", 0, 0, 0.7327], ["Pd", "2b", 0.5, 0, 0.5542]], "relaxed_in": "r²SCAN", "starting_structure": "a calculated one from the Open Quantum Materials Database"}, "values": {"mean_charges_e": {"La": 1.4, "Ir": -1.61, "Pd": -1.19}, "mean_basin_volumes_Å3": {"La": 22.1, "Ir": 28.7, "Pd": 25.5}}, "ground_state": {"method": "r²SCAN", "program": "our DFT code", "energy_above_hull_meV_per_atom": 23, "magnetic_order": "none"}, "notes_on_the_results": {"notes": ["The remaining notes are on the crystal's structure and ground state.", "The crystal lies 23 meV per atom above another structure of this formula, one from OQMD in space group P2_1/m."]}, "run_times": {"this_property": ["Our DFT code, r²SCAN single point with Bader charges (4 atoms, 2,112 k-points): 57 s on 4 vCPUs (AMD EPYC)."]}}